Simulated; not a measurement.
{"material": "amorphous SiO₂/largely crystalline HfO₂ with an oxide layer of 50% Be and 50% Sn", "family": "dipole layers between amorphous silica and largely crystalline hafnia", "design": {"dopant": "Sn", "codopant": "Be", "share": 50}, "added_cations_1e14_per_cm2": {"Be": 3.63, "Sn": 3.63}, "method": "Learned potentials made this structure. NEP89 quenched the two films, and PET-MAD relaxed them, and then, with every mass set to 25 u, melted the middle of the stack at 5000 K, held it at 3200 K for 4.5 ps, cooled it to 1400 K in 9 ps and then to 100 K, and relaxed it. r²SCAN at 500 eV (PAW, Γ point, dipole correction) then relaxed it for up to 12 steps, towards 0.12 eV/Å. Atoms tagged 0 stayed where the potentials put them, and those tagged 2 moved as one body. The undoped stacks' and crystalline oxides' values were calculated beforehand in the DFT code, with the same PAW files. A threshold shift is the vacuum step of a blank, which is the same stack with a layer of HfO₂, less this stack's.", "check_against_measurements": "This method missed its check: for six elements, differences between mean shifts were 0.32 V off, where 0.25 was allowed and predicting no change gives 0.44. That supports a large change's direction, and not its size. The other quantities are unchecked. No measured shift was compared for Be. No measured shift was compared for Sn.", "limits": "There is no silicon channel, gate metal or fixed charge, and the layer was put at the interface by hand. The potentials have no explicit long-range electrostatics. PET-MAD's energies favour large dipoles more than r²SCAN's do, so it probably exaggerates differences between layers. The slab's free faces can set its gap. The melt's height is fixed by an assumed volume for each oxide, which the added thickness mostly repeats.", "note": "This is one small glass. Its step scatters from glass to glass by 0.6 to 1.2 V, depending on the layer, so only the mean of many is a prediction. A state's shares are as the DFT code divides it among the atoms, and another division would give other shares.", "zero_of_the_shifts": "The blank only adds HfO₂ to HfO₂, which should shift nothing, yet its vacuum step lies 0.26 ± 0.05 V from that of the stack with no layer, for an unknown cause. So the zero of these shifts is unsure by about that much, and those from the blank were mostly more negative than the measured ones.", "threshold_shift_of_all_cells_V": {"mean": -0.002, "standard_error": 0.074, "cells": 120, "mean_from_the_stack_with_no_layer": 0.257}, "r2SCAN": {"vacuum_step_hafnia_less_silica_eV": -2.067, "slab_gap_eV": 3.699, "highest_filled_state_shares": {"O": 0.95, "Si": 0.03, "Hf": 0.0, "Sn": 0.0, "Be": 0.02}, "lowest_empty_state_shares": {"O": 0.57, "Si": 0.01, "Hf": 0.15, "Sn": 0.26, "Be": 0.01}, "threshold_shift_V": 0.701, "largest_force_left_eV_per_angstrom": 0.11, "dopants": {"Be": {"effective_coordination_number": 3.07, "oxygen_bond_angstrom": 1.559, "share_of_its_oxygens_on_Si": 0.42, "share_of_its_oxygens_on_Hf": 0.5}, "Sn": {"effective_coordination_number": 5.31, "oxygen_bond_angstrom": 2.028, "share_of_its_oxygens_on_Si": 0.37, "share_of_its_oxygens_on_Hf": 0.63}}, "Si_O_Si_bridges": 41, "oxygens_on_one_Si": 14, "O_O_bonds": 0}, "structure_from_the_learned_potentials": {"cell_angstrom": [10.5, 10.5, 29.0], "elements": "O O O O O Si Si O Si Si Si Si O O O O O O Si O O O Si O Si Si O Si Si O O O O O O Si O O O O Si O O O O Si Si Si O O O Si Si Si O O O O O O O Si O O O Si O O Si Si O O Hf O O O Hf Hf O O O O Hf O O Hf O O Hf O Hf O O O Hf O O O O O Hf Hf O O O O O O O Hf O O O O O O O Hf Hf Hf Hf O O O O O Hf O O Hf Hf O O Hf Hf O O Hf Hf O Hf Hf O O O O Sn O O Be Sn O Sn O Be Sn O O O Be O Be O O", "tags": "00011101110100101100001110110011101000110001010010101100001001111000111112211211212111211122221112222112222221121112112221112222221211211211122111111111111111111111", "positions_angstrom": [[0.65, 7.372, 8.88], [7.923, 1.244, 9.109], [8.606, 9.774, 6.096], [1.577, 3.337, 18.054], [5.113, 0.42, 12.966], [8.072, 6.456, 10.176], [7.054, 9.508, 6.539], [6.905, 5.946, 11.194], [8.034, 2.808, 9.439], [6.075, 4.518, 11.317], [3.577, 5.791, 7.471], [4.611, 9.632, 13.879], [9.646, 9.429, 8.404], [1.666, 3.479, 5.544], [8.862, 7.853, 10.398], [0.365, 2.667, 7.642], [1.311, 1.08, 11.681], [8.7, 7.908, 18.767], [6.63, 6.561, 7.274], [2.725, 1.775, 7.166], [2.504, 6.864, 6.872], [7.392, 6.573, 8.719], [2.972, 0.884, 15.774], [8.559, 4.288, 12.487], [9.457, 6.561, 14.904], [6.426, 0.661, 8.846], [5.641, 0.747, 10.25], [9.578, 4.134, 11.244], [10.016, 9.482, 6.836], [9.395, 3.806, 5.772], [0.483, 3.642, 11.948], [9.325, 5.387, 10.275], [2.117, 5.647, 11.523], [0.58, 0.2, 6.653], [10.094, 7.126, 16.265], [1.262, 1.297, 7.656], [8.175, 3.65, 8.084], [7.003, 2.709, 5.845], [6.824, 3.458, 10.318], [3.817, 7.289, 10.552], [0.353, 3.848, 6.496], [1.536, 0.612, 9.084], [5.041, 6.431, 7.563], [7.584, 0.215, 11.98], [3.737, 4.37, 6.725], [3.983, 8.641, 11.368], [5.783, 1.675, 6.154], [3.136, 2.977, 6.16], [4.57, 4.778, 10.778], [4.432, 2.27, 5.427], [3.134, 4.611, 14.078], [7.929, 3.869, 6.498], [3.312, 5.755, 10.459], [1.606, 10.488, 10.576], [6.676, 9.743, 8.112], [6.801, 7.912, 6.369], [5.627, 1.62, 7.789], [6.175, 0.134, 5.713], [9.373, 2.815, 10.344], [0.434, 5.36, 7.112], [0.163, 8.031, 6.419], [10.155, 8.463, 9.608], [3.074, 9.802, 10.721], [5.851, 3.888, 12.81], [5.581, 8.98, 11.323], [0.928, 6.899, 7.325], [2.892, 5.455, 8.903], [7.207, 5.324, 6.387], [6.056, 0.009, 11.638], [7.449, 8.884, 14.863], [5.016, 6.581, 17.977], [0.068, 6.283, 13.753], [8.859, 10.083, 19.476], [1.621, 0.147, 21.56], [10.365, 8.252, 23.57], [6.699, 1.401, 20.055], [5.225, 5.264, 19.45], [3.368, 1.564, 22.043], [0.477, 3.625, 14.593], [1.79, 6.449, 17.956], [6.869, 0.194, 23.515], [8.169, 1.508, 18.118], [10.366, 6.812, 22.046], [2.558, 0.797, 17.387], [9.575, 1.664, 13.195], [8.727, 5.673, 19.316], [5.116, 7.927, 21.756], [3.38, 6.483, 19.977], [1.736, 10.38, 19.391], [5.587, 4.626, 15.781], [5.117, 9.4, 23.145], [8.628, 5.398, 21.56], [3.367, 0.194, 23.516], [8.614, 7.924, 21.758], [10.173, 2.711, 18.36], [3.279, 1.341, 19.851], [6.902, 9.41, 19.495], [6.863, 8.253, 23.573], [5.117, 2.678, 21.753], [6.869, 5.443, 23.515], [5.117, 4.15, 23.144], [1.658, 5.073, 19.412], [3.365, 9.264, 19.869], [10.37, 5.443, 23.52], [3.367, 5.445, 23.518], [3.368, 8.254, 23.571], [8.628, 0.147, 21.56], [1.62, 5.397, 21.561], [10.369, 0.192, 23.518], [6.705, 7.933, 18.047], [9.712, 9.939, 17.528], [8.618, 2.676, 21.758], [0.135, 9.197, 19.823], [10.434, 1.238, 19.749], [8.979, 4.221, 17.796], [1.617, 7.925, 21.76], [1.737, 1.202, 14.845], [3.393, 7.819, 18.421], [3.366, 6.815, 22.045], [6.865, 6.814, 22.046], [1.618, 9.4, 23.146], [6.865, 6.476, 19.95], [8.258, 10.287, 14.481], [0.013, 6.559, 19.749], [5.122, 0.151, 21.56], [10.369, 3.003, 23.567], [8.618, 9.398, 23.145], [6.866, 3.004, 23.569], [1.62, 2.675, 21.756], [1.62, 4.149, 23.145], [0.143, 7.886, 18.011], [3.37, 3.003, 23.57], [6.479, 3.849, 18.603], [5.15, 0.007, 19.456], [6.866, 1.566, 22.044], [1.816, 8.989, 17.833], [3.864, 10.156, 15.216], [8.621, 4.149, 23.145], [8.668, 0.655, 16.385], [8.602, 5.144, 15.145], [4.713, 3.626, 14.428], [10.369, 1.562, 22.044], [5.118, 5.4, 21.559], [10.327, 4.136, 19.779], [3.667, 8.646, 12.995], [7.711, 2.612, 15.5], [3.496, 2.467, 18.087], [10.21, 1.924, 16.367], [3.615, 4.09, 19.216], [0.293, 1.994, 12.2], [1.421, 4.941, 13.23], [3.892, 2.285, 15.856], [9.006, 3.392, 14.157], [5.949, 8.805, 14.301], [6.665, 2.198, 18.733], [7.319, 4.395, 16.664], [8.32, 7.625, 14.387], [5.302, 1.548, 18.072], [7.57, 6.182, 17.494], [8.532, 0.501, 13.079], [0.492, 9.298, 10.693], [0.764, 2.25, 15.26], [4.951, 9.086, 17.925], [7.371, 9.143, 16.475]]}, "structure_after_r2SCAN": {"cell_angstrom": [10.5, 10.5, 29.0], "elements": "O O O O O Si Si O Si Si Si Si O O O O O O Si O O O Si O Si Si O Si Si O O O O O O Si O O O O Si O O O O Si Si Si O O O Si Si Si O O O O O O O Si O O O Si O O Si Si O O Hf O O O Hf Hf O O O O Hf O O Hf O O Hf O Hf O O O Hf O O O O O Hf Hf O O O O O O O Hf O O O O O O O Hf Hf Hf Hf O O O O O Hf O O Hf Hf O O Hf Hf O O Hf Hf O Hf Hf O O O O Sn O O Be Sn O Sn O Be Sn O O O Be O Be O O", "tags": "00011101110100101100001110110011101000110001010010101100001001111000111112211211212111211122221112222112222221121112112221112222221211211211122111111111111111111111", "positions_angstrom": [[0.65, 7.372, 8.88], [7.923, 1.244, 9.109], [8.606, 9.774, 6.096], [2.088, 3.346, 17.99], [5.32, 0.383, 12.974], [8.121, 6.465, 10.153], [7.054, 9.508, 6.539], [6.985, 5.948, 11.203], [8.099, 2.798, 9.432], [6.166, 4.522, 11.29], [3.577, 5.791, 7.471], [4.894, 9.571, 13.872], [9.646, 9.429, 8.404], [1.666, 3.479, 5.544], [8.898, 7.864, 10.401], [0.365, 2.667, 7.642], [1.477, 1.079, 11.662], [9.222, 7.891, 18.723], [6.63, 6.561, 7.274], [2.725, 1.775, 7.166], [2.504, 6.864, 6.872], [7.392, 6.573, 8.719], [3.355, 0.877, 15.739], [8.731, 4.304, 12.473], [9.808, 6.566, 14.88], [6.426, 0.661, 8.846], [5.691, 0.776, 10.275], [9.701, 4.153, 11.187], [10.016, 9.482, 6.836], [9.395, 3.806, 5.772], [0.638, 3.675, 11.85], [9.38, 5.4, 10.231], [2.277, 5.69, 11.51], [0.58, 0.2, 6.653], [10.518, 7.107, 16.218], [1.262, 1.297, 7.656], [8.175, 3.65, 8.084], [7.003, 2.709, 5.845], [6.92, 3.443, 10.341], [3.99, 7.277, 10.513], [0.353, 3.848, 6.496], [1.536, 0.612, 9.084], [5.041, 6.431, 7.563], [7.746, 0.223, 11.933], [3.737, 4.37, 6.725], [4.142, 8.629, 11.34], [5.783, 1.675, 6.154], [3.136, 2.977, 6.16], [4.669, 4.75, 10.718], [4.432, 2.27, 5.427], [3.36, 4.666, 14.126], [7.929, 3.869, 6.498], [3.437, 5.76, 10.415], [1.698, 10.465, 10.561], [6.676, 9.743, 8.112], [6.801, 7.912, 6.369], [5.627, 1.62, 7.789], [6.175, 0.134, 5.713], [9.466, 2.825, 10.3], [0.434, 5.36, 7.112], [0.163, 8.031, 6.419], [10.184, 8.482, 9.608], [3.152, 9.745, 10.724], [5.982, 3.898, 12.789], [5.735, 8.994, 11.255], [0.928, 6.899, 7.325], [2.892, 5.455, 8.903], [7.207, 5.324, 6.387], [6.213, 0.014, 11.611], [7.785, 8.892, 14.816], [5.545, 6.568, 17.944], [0.374, 6.293, 13.701], [9.382, 10.064, 19.421], [2.174, 0.125, 21.508], [10.918, 8.23, 23.518], [7.223, 1.388, 20.0], [5.737, 5.249, 19.41], [3.921, 1.541, 21.991], [0.771, 3.572, 14.478], [2.315, 6.432, 17.893], [7.423, 0.172, 23.463], [8.662, 1.451, 18.074], [10.919, 6.79, 21.994], [2.964, 0.818, 17.359], [9.763, 1.68, 13.1], [9.259, 5.644, 19.26], [5.67, 7.904, 21.704], [3.918, 6.462, 19.921], [2.256, 10.359, 19.344], [5.992, 4.639, 15.77], [5.671, 9.378, 23.093], [9.182, 5.376, 21.508], [3.92, 0.172, 23.464], [9.167, 7.902, 21.706], [10.686, 2.692, 18.285], [3.82, 1.325, 19.801], [7.428, 9.382, 19.467], [7.417, 8.23, 23.521], [5.67, 2.656, 21.701], [7.422, 5.421, 23.463], [5.671, 4.127, 23.092], [2.178, 5.06, 19.344], [3.893, 9.244, 19.818], [10.923, 5.421, 23.468], [3.921, 5.423, 23.466], [3.921, 8.232, 23.519], [9.182, 0.124, 21.508], [2.173, 5.375, 21.509], [10.923, 0.17, 23.466], [7.227, 7.908, 18.018], [10.201, 9.909, 17.455], [9.171, 2.653, 21.706], [0.662, 9.179, 19.76], [10.965, 1.226, 19.686], [9.433, 4.162, 17.762], [2.17, 7.903, 21.708], [2.17, 1.24, 14.766], [3.915, 7.81, 18.367], [3.919, 6.792, 21.993], [7.418, 6.792, 21.994], [2.171, 9.377, 23.094], [7.402, 6.436, 19.906], [8.564, 10.295, 14.41], [0.551, 6.541, 19.678], [5.675, 0.129, 21.508], [10.922, 2.98, 23.515], [9.171, 9.376, 23.093], [7.419, 2.982, 23.517], [2.173, 2.653, 21.704], [2.173, 4.126, 23.093], [0.654, 7.876, 17.934], [3.923, 2.981, 23.518], [6.944, 3.803, 18.552], [5.683, -0.019, 19.407], [7.42, 1.543, 21.992], [2.337, 8.978, 17.785], [4.177, 10.08, 15.235], [9.174, 4.127, 23.093], [9.111, 0.613, 16.331], [8.978, 5.139, 15.127], [4.97, 3.713, 14.461], [10.922, 1.54, 21.992], [5.672, 5.377, 21.507], [10.85, 4.121, 19.709], [3.932, 8.595, 12.991], [8.107, 2.6, 15.52], [3.998, 2.44, 18.04], [10.657, 1.88, 16.303], [4.129, 4.072, 19.15], [0.457, 2.03, 12.099], [1.669, 4.917, 13.178], [4.317, 2.256, 15.826], [9.286, 3.392, 14.096], [6.268, 8.789, 14.289], [7.166, 2.161, 18.668], [7.738, 4.378, 16.648], [8.656, 7.619, 14.381], [5.798, 1.51, 18.007], [8.081, 6.154, 17.469], [8.729, 0.518, 13.004], [0.548, 9.307, 10.685], [1.138, 2.236, 15.161], [5.474, 9.076, 17.888], [7.812, 9.133, 16.433]]}, "run_times": ["melt and quench of 2 cells with the learned potential PET-MAD, 64 runs (164 atoms): 2,167 to 7,486 s each on 4 vCPUs (AMD EPYC, Intel Xeon).", "r²SCAN relaxation, 128 runs (164 atoms): 135 to 988 s each on 16 vCPUs (AMD EPYC, Intel Xeon).", "HSE06 single point, 4 runs (164 atoms): 730 to 1,393 s each on 16 vCPUs (AMD EPYC, Intel Xeon)."]}